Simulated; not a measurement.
{"formula": "K4YPu3O12", "space_group": "I4/mmm", "property": "magnetic ground state among collinear orders", "method": {"name": "r²SCAN", "program": "dft", "known_error": "On compounds of Ce, Yb and the actinides in our tests, it told rightly whether a magnet has a net moment or is an antiferromagnet in 29 of 41, and gave moments to 30 of 43 that have no magnetic order."}, "notes": ["The moments are spins alone, and a site's is that within a sphere whose radius is about 0.4 of its atom's shortest bond.", "A label such as Pu1 counts that element's sites, in the structure's order.", "The values with spin–orbit coupling rest on a further run, with no atom moved and the spins started along c. All the others leave it out. A small change in an actinide's spin doesn't show that the coupling matters little.", "A partly filled 5f shell has several states in r²SCAN, and a calculation can end in one that is up to 0.1 eV per atom above the lowest, with another gap and another ranking of the magnetic orders. An order of the 5f electrons can distort a crystal far more here than it really does: in our tests it strained a cubic one by 3.5%.", "The moments on plutonium are the spins alone, without the orbital moment, which opposes the spin and is usually as large or larger. The real moments on plutonium, and their order, may be quite different, or they may vanish.", "r²SCAN puts the filled 5f levels of plutonium too high and the empty ones too low, so the real gap may be much wider than r²SCAN's, as it was by 1.5 to 2 eV in our tests of three dioxides.", "The ground state's two gaps alone don't show whether spin–orbit coupling has inverted the bands.", "With spin–orbit coupling a gap in r²SCAN is usually too narrow, unless the bands are inverted, so it needn't be nearer the real one than the gap without."], "caution": "Some of these results are doubtful; see the notes after them.", "structure": {"cell": {"a": 8.52, "c": 8.523}, "sites": [["K", "8f", 0.25, 0.25, 0.25], ["Y", "2a", 0, 0, 0], ["Pu", "2b", 0, 0, 0.5], ["Pu", "4c", 0, 0.5, 0], ["O", "4d", 0, 0.5, 0.25], ["O", "4e", 0, 0, 0.2639], ["O", "8i", 0.2661, 0, 0], ["O", "8j", 0.2655, 0.5, 0]], "relaxed_in": "r²SCAN", "starting_structure": "a calculated one from the Alexandria database"}, "values": {"magnetic_order": "ferrimagnetic", "kind_of_order_is_decided_in_this_method": false, "net_moment_μB_per_formula_unit": 5.0, "magnetisation_T": 0.19, "site_moments_μB": {"Pu1": -0.95, "Pu2": 2.71, "O1": -0.12, "O4": 0.03, "O2": 0.05, "O3": -0.13}, "with_spin_orbit": {"sizes_of_spin_moments_μB": {"Pu": {"from": 0.82, "to": 2.51}}, "net_spin_moment_μB_per_formula_unit": 4.71}, "without_it_on_the_same_k_points": {"sizes_of_spin_moments_μB": {"Pu": {"from": 0.95, "to": 2.71}}, "net_spin_moment_μB_per_formula_unit": 5.0}, "list_of_orders": [{"order": "parallel spins", "energy_meV_per_magnetic_atom": 0}, {"order": "parallel spins on Pu2 with Pu1 opposed", "energy_meV_per_magnetic_atom": 0.0}, {"order": "spins opposed in half of the Pu1–Pu2 pairs at 4.26 Å and none of the Pu2–Pu2 pairs at 4.26 Å", "energy_meV_per_magnetic_atom": 3.4}, {"order": "spins opposed in all of the Pu1–Pu2 pairs at 4.26 Å and all of the Pu2–Pu2 pairs at 4.26 Å", "energy_meV_per_magnetic_atom": 11.3}]}, "ground_state": {"method": "r²SCAN", "program": "dft", "energy_above_hull_meV_per_atom": 28}, "notes_on_the_results": {"notes": ["By their coarse meshes of k-points, the list's energies can be several meV off.", "The crystal's relaxation began in space group Im-3m with 20 atoms in the primitive cell, and didn't keep that symmetry.", "The magnetic order is undecided, since the lowest states are too close to rank with confidence. One of them has a net moment of 7.0 μB per formula unit, and the values are for another. Spins are opposed in all of the Pu1–Pu2 pairs at 4.26 Å and in none of the Pu2–Pu2 pairs at 4.26 Å. The pairs that O bridges at over 140° are Pu–O–Pu at 4.26 Å (180°), 2/3 opposed.", "This is the lowest state found from 20 collinear starts. The list's distances and energies, per Pu, are from rougher runs with fewer k-points, on one structure close to the final one. With the two compared states relaxed and with the full k-points, the best other state whose large spins aren't parallel lies 3.1 meV per Pu higher. In the rougher runs, an opposed order at +3.4 meV per Pu has a gap in r²SCAN that is 0.13 eV wider than parallel spins'. The list leaves out further states, from +13.5 up.", "The starting structure's symmetry leaves electrons in a partly filled degenerate level, so strains that split it were tried too, and led to this state.", "Spin–orbit coupling, which the search of orders leaves out, splits an f shell's levels by itself, so the real crystal may gain nothing by distorting."]}}